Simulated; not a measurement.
{"material": "amorphous Ge₄₈S₃₇Se₁₅", "nominal_atomic_percent": {"Ge": 48.0, "S": 37.0, "Se": 15.0}, "how_its_cells_were_made": "A learned potential (a NEP) cooled 6 melts of about 100 atoms (starting temperature 1200 K) at 0.7 K/ps, under 0.3 GPa, and another, PET-MAD, annealed them. VASP, in r²SCAN+rVV10 without spin, then relaxed each glass's atoms and volume at 0 K. The melts were cooled under a load, which was chosen to bring six trial glasses near their measured densities. So fast a quench leaves more disorder than a real glass has, and the composition may really crystallise or unmix.", "cell": "Number 4 of 6. One cell's values scatter about the glass's.", "atoms_in_the_cell": {"Ge": 48, "S": 37, "Se": 15}, "structure": {"method": "A learned potential's quench, last relaxed in r²SCAN+rVV10 by our DFT code.", "cubic_cell_side_angstrom": 13.526, "positions_angstrom": {"Ge": [[3.9, 10.09, 4.95], [11.96, 12.79, 4.59], [5.13, 3.15, 8.84], [10.08, 7.94, 8.44], [11.23, 4.64, 5.11], [8.03, 4.61, 4.38], [1.32, 12.0, 2.72], [0.14, 2.27, 2.74], [4.89, 7.9, 13.25], [2.35, 1.64, 1.69], [7.52, 11.01, 5.31], [8.94, 5.99, 11.23], [9.6, 9.43, 4.9], [8.32, 13.37, 5.93], [13.47, 2.19, 12.05], [7.51, 12.14, 1.52], [9.81, 8.13, 11.97], [11.95, 9.08, 5.64], [5.87, 1.54, 10.63], [1.16, 3.24, 6.1], [12.1, 5.21, 12.35], [4.27, 6.11, 10.66], [12.31, 11.68, 8.44], [7.12, 12.82, 11.05], [1.55, 12.27, 11.62], [5.05, 13.49, 4.03], [1.75, 9.12, 10.68], [9.43, 1.91, 0.91], [9.2, 13.04, 9.44], [5.21, 11.91, 9.44], [4.17, 9.82, 10.34], [12.11, 2.23, 0.8], [8.91, 7.84, 2.99], [13.03, 7.88, 0.46], [11.24, 0.97, 11.3], [11.17, 12.32, 2.28], [6.49, 7.4, 2.91], [5.15, 3.67, 2.71], [4.36, 8.61, 3.03], [3.24, 7.31, 8.38], [5.06, 0.63, 6.6], [9.38, 9.11, 0.8], [6.91, 2.47, 1.04], [1.64, 7.28, 5.05], [6.6, 5.22, 10.95], [3.58, 2.08, 11.6], [10.46, 1.04, 5.55], [11.6, 1.68, 7.62]], "S": [[3.8, 13.18, 8.25], [13.26, 0.32, 8.06], [6.71, 10.84, 3.13], [13.1, 11.09, 5.6], [10.07, 5.86, 9.27], [6.4, 6.59, 0.75], [3.09, 3.05, 0.08], [3.35, 3.95, 10.18], [0.43, 0.37, 4.1], [6.94, 3.13, 11.84], [9.98, 4.51, 12.58], [9.69, 12.08, 7.46], [5.88, 8.7, 11.4], [13.13, 4.05, 10.77], [9.15, 13.43, 2.42], [7.14, 0.95, 7.48], [2.6, 13.06, 1.09], [6.14, 5.84, 4.52], [2.26, 9.13, 6.16], [11.12, 12.3, 10.62], [10.05, 1.79, 9.36], [8.17, 10.79, 13.42], [0.7, 4.07, 3.95], [10.97, 2.51, 3.97], [1.27, 7.28, 9.59], [9.28, 0.77, 12.47], [3.08, 12.13, 4.49], [9.46, 9.37, 10.12], [3.22, 6.59, 12.63], [5.52, 10.34, 6.4], [4.29, 2.78, 6.84], [3.98, 11.85, 11.59], [3.7, 1.92, 3.58], [12.04, 7.46, 11.79], [9.13, 4.32, 6.24], [12.19, 8.36, 7.79], [13.05, 7.58, 4.37]], "Se": [[6.69, 4.88, 8.57], [1.04, 9.52, 12.89], [4.26, 9.79, 0.99], [9.41, 5.47, 2.61], [11.4, 10.03, 1.81], [12.43, 3.9, 7.29], [12.51, 13.29, 0.61], [1.7, 1.11, 10.47], [2.72, 6.89, 2.97], [2.36, 5.57, 6.58], [5.98, 0.2, 0.68], [8.57, 8.03, 6.64], [7.12, 2.48, 3.8], [1.22, 11.09, 9.38], [13.38, 5.37, 0.74]]}}, "density": {"method": "The volume that VASP's r²SCAN+rVV10 gave after the learned potential's quench.", "known_error": "It was about 4% under the measured density in 32 chalcogenide glasses and films.", "g_per_cm3": 3.93}, "thermal_conductivity": {"method": "Calculated by the harmonic theory of Allen and Feldman, in r²SCAN+rVV10 without spin, by our plane-wave PAW DFT code. That relaxed the cell's atoms again at its volume, to 0.003 eV/Å, and found its force constants by perturbation theory, at 300 eV and Γ. They were interpolated to 4×4×4 wavevectors, with the long-ranged forces of the Born charges. A mode's diffusivity sums its couplings to the others by the heat flux, and we gave that sum's delta function a Gaussian's standard deviation of 0.52 meV, which is four spacings of the lower half of the modes. The modes have Bose–Einstein statistics, and the structure is frozen at every temperature. Anharmonicity, the long free paths of sound waves, any electrons' heat and a film's interfaces are left out.", "known_error": "It usually reads low, and it failed its check on changes. For about 35 chalcogenide glasses and films at room temperature, it gave a median of about 0.75 of the measured value, and 0.6 to 1.15 for eight in ten. Most bulk selenides read about 0.7, as did Ge₂Sb₂Te₅, the best-measured film, while one laboratory's films and two Te-rich glasses mostly read high. It followed the changes among bulk Ge–Ga–Se glasses, but among like tellurides it did worse than assuming none. Other temperatures are unchecked, and many such glasses soften or crystallise below 600 K.", "at_300_k_w_per_m_k": 0.232, "along_x_y_and_z_at_300_k_w_per_m_k": [0.237, 0.231, 0.228], "by_temperature_w_per_m_k": {"100 K": 0.195, "150 K": 0.215, "200 K": 0.224, "250 K": 0.229, "300 K": 0.232, "400 K": 0.235, "500 K": 0.236, "600 K": 0.237}}, "dielectric_response": {"method": "Perturbation theory in r²SCAN+rVV10 by our DFT code, on one shifted k-point, with the ions' part from the harmonic modes at Γ. One soft mode can dominate that part in a cell.", "known_error": "These weren't checked against measurements, and defect levels in a quenched cell's gap can inflate them. In 99 chalcogenide cells the electronic constant was a median 6% above that of a method in VASP, and the static one 9%. In this cell, the program warned that the k-points may be too few for this response.", "electronic_dielectric_constant": 10.4, "static_dielectric_constant": 20.8, "mean_born_charges_e": {"Ge": 2.15, "S": -2.02, "Se": -1.88}}, "run_times": ["r²SCAN+rVV10 relaxation, perturbation theory with a field and Allen–Feldman sums in our DFT code (100 atoms): 642 s on 16 vCPUs (AMD EPYC)."]}